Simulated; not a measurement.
{"formula": "Sc5Ru3", "space_group": "P4/mmm", "property": "relaxed structure and formation energy", "method": {"name": "r²SCAN", "program": "dft", "known_error": "On alloys and other crystals with few anions or none in our tests, it missed measured formation enthalpies by 0.05 eV per atom and volumes by 1.5% on average. Its competing phases and elements may have used one too. Put on one zero, their energies agreed within 0.13 meV per atom in nine of ten, but about one magnetic run in fifty ended in another state."}, "notes": ["A learned potential took the relaxation's first steps, and DFT finished it. No distortion of lower symmetry was looked for, except any that an order of spins or orbitals brings, so the crystal may be unstable against one.", "The hull is built from a list of measured and predicted phases of these elements, in the same method. Most of those were relaxed by a learned potential and then loosely by DFT, which in a few left the potential's cell as it was.", "In our tests the cohesive energies of 22 transition metals missed by 0.4 eV per atom on average, and a compound carries its elements' errors in proportion.", "The states at the Fermi level are averaged over about 0.1 eV.", "A label such as Sc1 counts that element's sites, in the structure's order.", "The formation energy is relative to hcp Sc (ferromagnetic in r²SCAN, unlike the real metal; the moments lower it by about 40 meV per atom) and hcp Ru."], "values": {"formation_energy_eV_per_atom": -0.542, "energy_above_hull_meV_per_atom": 1, "cohesive_energy_eV_per_atom": 5.42, "band_gap_eV": 0.0, "states_at_fermi_level_per_eV_per_atom": 0.47, "unenhanced_sommerfeld_coefficient_mJ_per_K2_per_mol_of_atoms": 1.1, "density_g_per_cm3": 5.8, "volume_Å3_per_atom": 18.91, "magnetic_order": "none", "dimensions_of_bonding": 3, "is_polar": false, "nearest_neighbours_Å": {"Sc–Ru": 2.69}, "neighbours": {"Sc1": "8 Ru at 2.83 Å and 6 Sc (2 at 3.07 and 4 at 3.24 Å)", "Sc2": "4 Ru at 2.69 Å and 9 Sc (1 at 3.07, 4 at 3.24 and 4 at 3.49 Å)", "Sc3": "4 Ru at 2.74 Å and 9 Sc (1 at 3.03, 4 at 3.24 and 4 at 3.49 Å)", "Ru1": "8 Sc at 2.74 Å [cube]", "Ru2": "8 Sc (4 at 2.69 and 4 at 2.83 Å)"}, "shortest_distances_of_other_pairs_Å": {"Ru–Ru": 3.24}, "lowest_mixture_of_other_formulas": [{"formula": "Sc3Ru2", "space_group": "I4/mmm", "share_of_atoms": 0.625, "formation_energy_eV_per_atom": -0.564, "structure_is_by_analogy": true}, {"formula": "Sc2Ru", "space_group": "I4/mmm", "share_of_atoms": 0.375, "formation_energy_eV_per_atom": -0.506, "structure_is_from": "OQMD"}], "energy_above_that_mixture_meV_per_atom": 1}, "structure": {"cell": {"a": 3.236, "c": 14.445}, "sites": [["Sc", "1a", 0, 0, 0], ["Sc", "2g", 0, 0, 0.2124], ["Sc", "2h", 0.5, 0.5, 0.3951], ["Ru", "1b", 0, 0, 0.5], ["Ru", "2h", 0.5, 0.5, 0.1148]], "relaxed_in": "r²SCAN", "before_relaxation": {"source": "a calculated one from the Alexandria database", "space_group": "P4/mmm", "cell": {"a": 3.245, "c": 14.453}, "sites": [["Sc", "1a", 0, 0, 0], ["Sc", "2g", 0, 0, 0.214], ["Sc", "2h", 0.5, 0.5, 0.3942], ["Ru", "1b", 0, 0, 0.5], ["Ru", "2h", 0.5, 0.5, 0.1156]]}}, "notes_on_the_results": {"notes": ["Another structure of this formula, one from the Materials Project in space group P6_3/mcm, lies 92 meV per atom above the crystal.", "The relaxed crystal is itself among the listed phases, one from Alexandria.", "No lower state came from starting with parallel spins."]}, "run_times": {"relaxation_and_ground_state": ["The learned potential PET-MAD, first guess at the structure, which DFT may not use (8 atoms): 13 s on 4 vCPUs (AMD EPYC).", "r²SCAN single point, 5 runs (8 atoms): from 10 s to 17 s (both of those: 256 k-points, spin-polarised, light settings) on 4 vCPUs (AMD EPYC), summing to 66 s.", "r²SCAN relaxation (8 atoms, 256 k-points, 5 steps): 18 s on 4 vCPUs (AMD EPYC).", "r²SCAN single point with band energies (8 atoms, 288 k-points, bands at 162 k-points): 21 s on 4 vCPUs (AMD EPYC).", "Together these used 7.9 vCPU-minutes."]}}